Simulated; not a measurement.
{"formula": "C6H8NO3P", "space_group": "P2_1", "property": "effective masses", "method": {"name": "r²SCAN+rVV10 without spin–orbit coupling or phonons, as the bare bands' conductivity masses, averaged over each edge's carriers at 300 K", "program": "The DFT code and BoltzTraP2 26.3.1"}, "notes": ["A carrier's mass is the harmonic mean over directions.", "The distance to the next band is the least at one k-point, among the states within 0.1 eV of the edge.", "Coordinates of k are in the reciprocal axes of the conventional cell.", "The remaining notes are on the crystal's structure and ground state.", "In a crystal of molecules, the gap in r²SCAN+rVV10 was typically 35 to 45% narrower than by G₀W₀ in our tests."], "caution": "Some of these results are doubtful; see the notes after them.", "structure": {"cell": {"a": 7.02, "b": 6.102, "c": 8.475, "beta": 100.33}, "sites": [["C", "2a", 0.1746, 0, 0.4322], ["C", "2a", 0.2104, 0.1317, 0.3072], ["C", "2a", 0.2127, 0.08, 0.5877], ["C", "2a", 0.2842, 0.3421, 0.3348], ["C", "2a", 0.2871, 0.2912, 0.6185], ["C", "2a", 0.323, 0.4209, 0.4913], ["H", "2a", 0.0404, 0.9575, 0.1258], ["H", "2a", 0.117, 0.8363, 0.4077], ["H", "2a", 0.1726, 0.1608, 0.0572], ["H", "2a", 0.1853, 0.9765, 0.6851], ["H", "2a", 0.2835, 0.9297, 0.131], ["H", "2a", 0.3146, 0.442, 0.2362], ["H", "2a", 0.3819, 0.5843, 0.5146], ["H", "2a", 0.4088, 0.7031, 0.9196], ["P", "2a", 0.3374, 0.3801, 0.8236], ["O", "2a", 0.1672, 0.3215, 0.9029], ["O", "2a", 0.3593, 0.6361, 0.8102], ["O", "2a", 0.4714, 0.7795, 0.0955], ["N", "2a", 0.1736, 0.0412, 0.1465]], "relaxed_in": "r²SCAN+rVV10", "starting_structure": "a measured one from the Crystallography Open Database"}, "values": {"electron_mass_mₑ": 3.0, "electron_masses_by_direction_mₑ": {"at 5° from a": 2.1, "along b": 3.5, "at 5° from the normal to the ab plane": 4.1}, "electron_density_of_states_mass_mₑ": 2.7, "effective_density_of_conduction_states_at_300_K_per_cm3": 1.1e+20, "conduction_bottom_at": "zone-boundary point k = (0, 0, 0.5)", "distance_to_the_next_conduction_band_eV": 0.3, "hole_mass_mₑ": 3.8, "hole_masses_by_direction_mₑ": {"along a": 1.6, "along b": 8.3, "normal to the ab plane": 38}, "hole_density_of_states_mass_mₑ": 6.2, "effective_density_of_valence_states_at_300_K_per_cm3": 3.9e+20, "valence_top_at": "zone-boundary point k = (0, 0, 0.5)", "distance_to_the_next_valence_band_eV": 0.08}, "ground_state": {"method": "r²SCAN+rVV10", "program": "dft", "energy_above_hull_meV_per_atom": 132, "magnetic_order": "none"}, "notes_on_the_results": {"on_the_method": {"known_error": "We have no test on crystals of molecules or on bands as narrow as its holes', whose masses depend strongly on the functional, and whose real carriers often hop as small polarons."}}, "run_times": {"this_property": ["r²SCAN+rVV10 single point with band energies, 6 runs (38 atoms, 36 k-points): from 8 s (bands at 1 k-point) to 38 s (bands at 320 k-points) on 16 vCPUs (AMD EPYC), summing to 2.1 min.", "BoltzTraP2, band interpolation and Boltzmann transport (38 atoms, 7 bands, 361 irreducible k-points): 6 s on 4 vCPUs (AMD EPYC).", "Together these used 34 vCPU-minutes."]}}